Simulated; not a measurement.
{"formula": "Ba2Sb2O5", "space_group": "P2_1/c", "property": "spin–orbit splittings at the band edges", "method": {"name": "r²SCAN with spin–orbit coupling", "program": "dft", "known_error": "In our tests on 11 semiconductors with no atom heavier than tellurium, r²SCAN's split-off energies were typically 5% under the measured ones (in Carrier and Wei, arXiv:cond-mat/0403409), while its gaps are usually too narrow, and its spin splittings have had only one test against measurement (Sakano et al., arXiv:1205.3005)."}, "notes": ["The bands, and so the gap, were made self-consistent with spin–orbit coupling, with no atom moved.", "The crystal has an inversion, which with time reversal keeps every level twofold, so no band's spins are split.", "Coordinates of k are in the reciprocal axes of the conventional cell.", "The remaining notes are on the crystal's structure and ground state.", "The gap in r²SCAN is typically 20 to 30% too narrow, by our tests."], "caution": "The crystal's structure or ground state is in some doubt; see the notes after the results.", "values": {"r²SCAN_gap_without_the_coupling_eV": 2.16, "r²SCAN_gap_with_the_coupling_eV": 2.15, "valence_top_at": "zone-boundary point k = (0.5, 0, 0)", "conduction_bottom_at": "zone-boundary point k = (0.5, 0, 0)", "valence_spin_splitting_meV": 0, "valence_spin_splitting_coefficient_α_eV_Å": 0, "conduction_spin_splitting_meV": 0, "conduction_spin_splitting_coefficient_α_eV_Å": 0}, "structure": {"cell": {"a": 7.213, "b": 7.579, "c": 5.968, "beta": 95.42}, "sites": [["Ba", "4e", 0.3572, 0.0764, 0.2391], ["Sb", "4e", 0.1365, 0.6149, 0.242], ["O", "2a", 0, 0, 0], ["O", "4e", 0.3087, 0.0808, 0.7179], ["O", "4e", 0.3145, 0.7409, 0.4568]], "relaxed_in": "r²SCAN", "starting_structure": "a guess, made by putting other elements into another crystal's structure, and relaxing or resizing it with learned potentials"}, "ground_state": {"method": "r²SCAN", "program": "dft", "energy_above_hull_meV_per_atom": 52, "magnetic_order": "none"}, "notes_on_the_results": {"notes": ["Without the coupling, neither edge is a threefold level that lies clear of the other bands, so no split-off energy is given.", "The remaining notes are on the crystal's structure and ground state.", "The crystal lies 52 meV per atom above another structure of this formula, one from the Materials Project in space group Pnma."]}, "run_times": {"this_property": ["r²SCAN+SOC single point with band energies (18 atoms, 36 k-points, with a search for the band edges over many further k-points): 19 s on 16 vCPUs (AMD EPYC)."]}}